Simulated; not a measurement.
{"formula": "Cr2Mn5N2", "space_group": "C2/m", "property": "relaxed structure and formation energy", "method": {"name": "r²SCAN", "program": "dft", "known_error": "On magnetic metals in our tests, it missed measured formation enthalpies by 0.08 eV per atom and volumes by 2% on average. Its competing phases and elements may have used any of our builds. Put on one zero, their energies agreed within 0.13 meV per atom in nine of ten, but about one magnetic run in fifty ended in another state."}, "notes": ["A learned potential took the relaxation's first steps, and DFT finished it. No distortion of lower symmetry was looked for, except any that an order of spins or orbitals brings, so the crystal may be unstable against one.", "The hull is built from a list of measured and predicted phases of these elements, in the same method. Most of those were relaxed by a learned potential and then loosely by DFT, which in a few left the potential's cell as it was.", "In our tests the cohesive energies of 22 transition metals missed by 0.4 eV per atom on average, and a compound carries its elements' errors in proportion.", "The states at the Fermi level are averaged over about 0.1 eV.", "A label such as Mn1 counts that element's sites, in the structure's order.", "Our list of phases has no other structure of this formula, so none was compared.", "r²SCAN can give a metal moments that are too large, or that the real one lacks, and can choose the wrong order.", "r²SCAN's large moments on Mn made several metals' volumes over 5% too large in our tests."], "caution": "Some of these results are doubtful; see the notes after them.", "structure": {"cell": {"a": 8.601, "b": 4.09, "c": 6.459, "beta": 103}, "sites": [["Cr", "4i", 0.443, 0, 0.2933], ["Mn", "2a", 0, 0, 0], ["Mn", "4i", 0.1359, 0, 0.4218], ["Mn", "4i", 0.2799, 0, 0.8393], ["N", "4i", 0.2203, 0, 0.1503]], "relaxed_in": "r²SCAN", "before_relaxation": {"source": "a calculated one from the Alexandria database", "space_group": "C2/m", "cell": {"a": 8.39, "b": 3.851, "c": 5.705, "beta": 96.16}, "sites": [["Cr", "4i", 0.4268, 0, 0.3084], ["Mn", "2a", 0, 0, 0], ["Mn", "4i", 0.1326, 0, 0.4447], ["Mn", "4i", 0.2964, 0, 0.8255], ["N", "4i", 0.2135, 0, 0.1474]]}}, "values": {"formation_energy_eV_per_atom": -0.307, "energy_above_hull_meV_per_atom": 76, "cohesive_energy_eV_per_atom": 3.94, "band_gap_eV": 0.0, "states_at_fermi_level_per_eV_per_atom": 0.54, "unenhanced_sommerfeld_coefficient_mJ_per_K2_per_mol_of_atoms": 1.28, "density_g_per_cm3": 6.1, "volume_Å3_per_atom": 12.3, "magnetic_order": "antiferromagnetic", "kind_of_order_is_decided_in_this_method": false, "net_moment_μB_per_formula_unit": 0.0, "dimensions_of_bonding": 3, "is_polar": false, "nearest_neighbours_Å": {"Mn–N": 1.92, "Cr–N": 1.93}, "neighbours": {"Cr": "1 N at 1.93 Å, 1 Cr at 2.63 Å and 11 Mn at 2.65 to 2.95 Å", "Mn1": "2 N at 1.92 Å (180° apart), 8 Mn (2 at 2.71, 4 at 2.82 and 2 at 2.83 Å) and 4 Cr at 2.90 Å", "Mn2": "1 N at 2.04 Å, 5 Cr (2 at 2.65, 2 at 2.93 and 1 at 2.94 Å) and 7 Mn at 2.70 to 2.86 Å", "Mn3": "3 N (2 at 2.05 and 1 at 2.18 Å), 8 Mn at 2.70 to 3.04 Å and 4 Cr (1 at 2.71, 2 at 2.80 and 1 at 2.95 Å)", "N": "5 Mn at 1.92 to 2.18 Å and 1 Cr at 1.93 Å [NMn₅Cr octahedron, uneven bonds, angles 86 to 95°]"}, "lowest_mixture_of_other_formulas": [{"formula": "Mn", "share_of_atoms": 0.556}, {"formula": "CrN", "space_group": "Fm-3m", "share_of_atoms": 0.444, "formation_energy_eV_per_atom": -0.862, "structure_is_from": "the Materials Project"}], "energy_above_that_mixture_meV_per_atom": 76}, "notes_on_the_results": {"notes": ["Through its 2 N, Mn1 shares corners with 8 Mn (Mn–N–Mn 86 to 90°). Through its 1 N, Mn2 shares corners with 4 Mn (Mn–N–Mn 86 to 173°). Through its 3 N, Mn3 shares edges with 2 Mn, and corners with 8 Mn (Mn–N–Mn 87 to 176°). That count leaves out Cr.", "The formation energy is relative to antiferromagnetic bcc Cr, antiferromagnetic δ-Mn (lower in r²SCAN than its usual form) and N₂ molecules.", "The magnetic order is undecided, since the lowest states are too close to rank with confidence."]}, "run_times": {"relaxation_and_ground_state": ["The learned potential PET-OMat, first guess at the structure, which DFT may not use (9 atoms): 12 s on 4 vCPUs (Intel Xeon).", "r²SCAN single point, 2 runs (9 atoms, spin-polarised): 98 s (108 k-points) and 1.8 min (300 k-points, light settings) on 4 vCPUs (Intel Xeon).", "r²SCAN single point, 3 runs (9 atoms, spin-polarised, light settings): from 30 s (320 k-points) to 1.7 min (360 k-points) on 16 vCPUs (Intel Xeon), summing to 2.8 min.", "r²SCAN relaxation, 10 runs (spin-polarised): from 11 s (9 atoms, 360 k-points, 4 steps) to 64 s (9 atoms, 360 k-points, 8 steps) on 16 vCPUs, summing to 5.7 min.", "r²SCAN single point, 41 runs (9 atoms, spin-polarised, light settings): from 23 s to 95 s (both of those: 360 k-points) on 4 vCPUs (Intel Xeon), summing to 26 min.", "r²SCAN single point, 32 runs (spin-polarised): from 5 s (9 atoms, 300 k-points, light settings) to 33 s (18 atoms, 392 k-points) on 16 vCPUs, summing to 7.0 min.", "r²SCAN single point with band energies (18 atoms, 392 k-points, bands at 264 k-points, spin-polarised): 46 s on 16 vCPUs (AMD EPYC).", "Together these used 6.3 vCPU-hours."]}}